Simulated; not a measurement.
{"formula": "Ca2Co7", "space_group": "R-3m", "property": "plasma frequency and Fermi velocity", "method": {"name": "r²SCAN", "program": "The DFT code and BoltzTraP2 26.3.1", "known_error": "In our tests on 28 metals, its plasma frequencies missed the measured ones by 13% in the median and were mostly too high, most of all in the magnets Fe and FeSn, at 1.7 and 2.6 times the measured."}, "notes": ["BoltzTraP2 interpolated the bands from 728 irreducible k-points. The sums over the Fermi surface are at 300 K, without spin–orbit coupling. The plasma frequency is Drude's, unscreened. All electrons are taken to have one mean free path λ, which isn't calculated. Correlations that make electrons heavier are left out.", "These are the figures of the magnetic order that is given, and can change much with that order.", "The remaining notes are on the crystal's structure and ground state.", "r²SCAN puts the magnetic metals Cr, Fe and Co too low in energy beside many of their compounds, so one that has been made can seem unstable, most of all where that element is among its competing phases.", "r²SCAN can give a metal moments that are too large, or that the real one lacks, and can choose the wrong order."], "structure": {"cell": {"a": 5.093, "c": 35.105}, "sites": [["Ca", "6c", 0, 0, 0.35], ["Ca", "6c", 0, 0, 0.4479], ["Co", "3a", 0, 0, 0], ["Co", "6c", 0, 0, 0.1125], ["Co", "6c", 0, 0, 0.222], ["Co", "9d", 0.5, 0, 0.5], ["Co", "18h", 0.164, 0.836, 0.9418]], "relaxed_in": "r²SCAN", "starting_structure": "a guess, made by putting other elements into another crystal's structure, and relaxing or resizing it with learned potentials"}, "values": {"plasma_frequency_eV": 3.63, "rms_fermi_velocity_1e5_m_per_s": 4.07, "resistivity_times_mean_free_path_1e-16_ohm_m2": 19.4, "lowest_plasma_frequency_eV": 3.4, "highest_plasma_frequency_eV": 3.74, "resistivity_times_mean_free_path_along_best_axis_1e-16_ohm_m2": 17.1, "resistivity_times_mean_free_path_along_worst_axis_1e-16_ohm_m2": 26.5, "spin_polarisation_of_current_percent": 71}, "ground_state": {"method": "r²SCAN", "program": "dft", "energy_above_hull_meV_per_atom": 104, "magnetic_order": "ferromagnetic"}, "notes_on_the_results": {"notes": ["The plasma frequency is 3.74 eV in the ab plane and 3.40 along c, with a root mean square of 3.63.", "The resistivity times λ is 17.1 × 10⁻¹⁶ Ω m² in the ab plane and 26.5 along c, with a harmonic mean of 19.4.", "The mean plasma frequency is 3.36 eV for the majority spin and 1.38 eV for the minority spin, which add in squares. In these sums the two spins have 0.14 and 0.31 states per eV and atom, with root-mean-square velocities of 6.79 and 1.86 × 10⁵ m/s. With one relaxation time, the current's spin polarisation is 71%, in favour of the majority spin."]}, "run_times": {"this_property": ["r²SCAN single point with band energies, 12 runs (18 atoms, 432 k-points, spin-polarised): from 39 s (bands at 242 k-points) to 2.2 min (bands at 256 k-points) on 16 vCPUs, summing to 19 min.", "BoltzTraP2, band interpolation and Boltzmann transport, 4 runs (18 atoms, 28 bands): from 13 s (48 irreducible k-points) to 27 s (728 irreducible k-points) on 4 vCPUs (AMD EPYC), summing to 77 s.", "Together these used 5.2 vCPU-hours."]}}